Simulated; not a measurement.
{"formula": "InCr4S8", "space_group": "F-43m", "property": "band gap", "method": {"name": "HSE06, without phonons or spin–orbit coupling", "program": "dft", "known_error": "In our tests HSE06 and r²SCAN disagreed on which magnets are half-metals, as on Co₂MnSi and Co₂FeSi, and we have no test of one spin's gap against measurement."}, "notes": ["HSE06 exaggerates a metal's splitting of the spins, and can make a half-metal of one that really has no such gap, or no moments.", "The calculation keeps the crystal's symmetry, so it could miss a gap that needs orbitals or charges to order, or atoms to pair.", "The remaining notes are on the crystal's structure and ground state.", "Without a U, r²SCAN can turn an insulating sulfide or selenide with moments into a metal, as r²SCAN did GaV₄S₈ in our tests, though most such metals had no gap in HSE06 either.", "r²SCAN can give a metal moments that are too large, or that the real one lacks, and can choose the wrong order."], "values": {"band_gap_eV": 0.0, "gap_of_one_spin_eV": 1.93}, "structure": {"cell": {"a": 10.071}, "sites": [["In", "4a", 0, 0, 0], ["Cr", "16e", 0.3827, 0.3827, 0.3827], ["S", "16e", 0.1397, 0.1397, 0.1397], ["S", "16e", 0.6165, 0.6165, 0.6165]], "relaxed_in": "r²SCAN", "starting_structure": "a calculated one, made by putting other elements into a structure from the Materials Project or the Crystallography Open Database and relaxing it with the learned potential PET-OMat"}, "ground_state": {"method": "r²SCAN", "program": "dft", "energy_above_hull_meV_per_atom": 20, "band_gap_eV": 0.0, "magnetic_order": "ferromagnetic"}, "notes_on_the_results": {"notes": ["It is a half-metal in HSE06: the minority spin has a gap of 1.93 eV, with the Fermi level about 0.4 eV above the gap's lower edge.", "In r²SCAN it is a half-metal too.", "The remaining notes are on the crystal's structure and ground state.", "The ground state's Fermi level lies less than 0.1 eV below a gap of about 0.8 eV, with 1 hole between them for every 13 atoms."]}, "run_times": {"this_property": ["HSE06 single point with band energies, 2 runs (13 atoms, 4×4×4 k-mesh, bands at 4 k-points, spin-polarised): 2.3 to 2.6 min each on 16 vCPUs (AMD EPYC).", "PBEsol+U single point, 6 runs (13 atoms, 2×2×2 k-mesh, spin-polarised): 6 to 12 s each on 4 vCPUs (AMD EPYC), summing to 56 s.", "PBEsol+U search for the lowest filling of the orbitals (13 atoms, 2×2×2 k-mesh, spin-polarised, light settings): 4 s on 4 vCPUs (AMD EPYC).", "Together these used 83 vCPU-minutes."]}}